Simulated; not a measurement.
{"material": "amorphous Si₂Y₂O₇ on monolayer WSe₂", "family": "amorphous insulators on monolayer channels", "design": {"channel": "WSe2", "host": "Y", "guest": "Si", "share": 0.5, "nitrogen": 0}, "what": "one periodic stack of amorphous Si₂Y₂O₇ and monolayer WSe₂, with two interfaces", "formula": "W12Y24H8O88Se24Si24", "method": "A stack is periodic, with one perfect trigonal prismatic sheet of 12 formula units between the two faces of a film of the insulator. The film was melted and quenched alone by the learned potential PET-MAD, with every mass set to 25 u, and four hydrogens on each face, which extra anions balance (two H₂O in an oxide). Restraints kept it within 21 Å, the anions apart, and each hydrogen on an anion near its face. That potential, with D3's dispersion, laid the sheet on the film and set the stack's height. Then r²SCAN+rVV10 relaxed its atoms for up to about eight steps at Γ, and r²SCAN at one other k-point lined up the sheet and the film's middle by the potentials at their atoms. The insulator's edges are medians over 6 cells of the glass alone, which PET-MAD quenched and r²SCAN relaxed. They are from PBE0 with 1/ε∞ of exact exchange, in one snapshot of PET-MAD's zero-point and 300 K vibrations. The sheet is cut from the 2H crystal, as r²SCAN+rVV10 relaxes that. Its edges are the free sheet's in HSE06, each moved as spin–orbit coupling moves r²SCAN's. The code is our DFT code, but for the crystal, the spin–orbit shifts and the glass's ε∞, which are VASP's.", "check_against_measurements": {"summary": "This method failed its check, against 20 barriers for holes by photoemission on MoS₂ and WS₂ of one or more layers. A change of insulator was 1.31 eV off (root mean square), where 0.5 was allowed and predicting no change gives 1.28. The values were 1.0 eV off, and the worst, one each of TiO₂ and ZnO, 2.5 eV. Three changes of channel on silica were 0.95 eV off, against 0.57. Six conduction edges by internal photoemission were from 0.4 eV too low to 1.4 eV too high. These figures are from before hydrogen was tethered to the anions in the melt. The channel's gap, which the barrier for electrons subtracts, is unchecked, as are the density, the permittivity and the bonds.", "properties": {}}, "caveats": ["The barriers rest on the dipoles of the film's faces, which the potential and the assumed amount of hydrogen set, and the standard errors leave that out. The potential feels no long-range field, and nothing keeps a film unpolarised. So a stack's barriers are for the film's middle, between faces whose own can differ by 2 eV. An insulator that is grown on a sheet may meet it quite differently, and its screening of the sheet's gap isn't included.", "A stack has a gap if r²SCAN gives it over 0.3 eV at its one k-point. The others are averaged in, and the mean is unsound if they are the majority.", "By our own rule, a cell is partly crystallised if its cations' strongest Bragg peak is over half a perfect crystal's. Glassy ones have 0.15 to 0.4 of it, and some lie between.", "The hybrid's gaps of these glasses can miss those of real films by about 2 eV either way. Silica's is 9.9 eV against a measured 8.9 (Afanas'ev and Stesmans, 2000).", "The quick quench leaves defects in some films, such as molecules of water, or silicon with under four anions."], "against_photoemission": "This very pair wasn't compared. In the check's SiO₂ on multilayer WSe₂, the insulator's conduction edge over the channel's valence edge is 0.41 eV below one group's measured value. This design may miss by another amount.", "this_stack": {"electron_barrier_ev": 1.812, "hole_barrier_ev": 3.72, "r2scan_gap_at_one_k_point_ev": 2.262}, "mean_of_all_stacks": {"electron_barrier_ev": 1.952, "hole_barrier_ev": 3.581, "percent_with_a_gap": 100.0}, "partly_crystallised": false, "strongest_bragg_peak_of_the_cations": 0.175, "closest_pair_across_without_hydrogen": {"atoms": "Se–O", "angstrom": 2.98}, "hydrogens_on_no_anion": 0, "oxygens_with_two_or_more_hydrogens": 0, "silicons_with_under_four_anions": 0, "quench_ps": 13.8, "structure_from_learned_potential": {"lattice_angstrom": [[11.424, 0.0, 0.0], [-5.712, 9.894, 0.0], [0.0, 0.0, 26.13]], "sites_fractional": [["W", 0.1879, 0.6706, 0.0639], ["Se", 0.8544, 0.3376, 0.0012], ["Se", 0.8564, 0.3395, 0.1288], ["W", 0.3559, 0.007, 0.0644], ["Se", 0.0209, 0.6712, 0.0007], ["Se", 0.0217, 0.6711, 0.1275], ["W", 0.1872, 0.1721, 0.0648], ["Se", 0.855, 0.8387, 0.0011], ["Se", 0.856, 0.8386, 0.1283], ["W", 0.3563, 0.5061, 0.065], ["Se", 0.0211, 0.1712, 0.0008], ["Se", 0.0215, 0.1721, 0.1288], ["W", 0.5232, 0.8381, 0.065], ["Se", 0.1886, 0.5038, 0.0008], ["Se", 0.1889, 0.5048, 0.1274], ["W", 0.5231, 0.3387, 0.0654], ["Se", 0.189, 0.0062, 0.0008], ["Se", 0.1892, 0.0071, 0.1272], ["W", 0.6888, 0.6716, 0.0648], ["Se", 0.3561, 0.3383, 0.0027], ["Se", 0.3548, 0.3388, 0.1287], ["W", 0.8551, 0.0054, 0.065], ["Se", 0.5224, 0.6717, 0.001], ["Se", 0.5228, 0.6716, 0.1286], ["W", 0.6892, 0.1716, 0.0657], ["Se", 0.356, 0.839, 0.0011], ["Se", 0.3547, 0.839, 0.1268], ["W", 0.8545, 0.5041, 0.0647], ["Se", 0.5241, 0.1727, 0.0019], ["Se", 0.5217, 0.1718, 0.129], ["W", 0.0221, 0.8391, 0.0642], ["Se", 0.6881, 0.5044, 0.0011], ["Se", 0.6891, 0.5057, 0.1288], ["W", 0.0212, 0.3375, 0.0646], ["Se", 0.6886, 0.0053, 0.0014], ["Se", 0.6886, 0.0043, 0.1292], ["O", 0.2783, 0.9727, 0.7875], ["Y", 0.5756, 0.5818, 0.3553], ["O", 0.4703, 0.4919, 0.2841], ["O", 0.9343, 0.4743, 0.7151], ["Si", 0.7171, 0.3106, 0.4874], ["O", 0.6531, 0.0123, 0.4386], ["Si", 0.3832, 0.6693, 0.7536], ["O", 0.3142, 0.3926, 0.8869], ["O", 0.7989, 0.9879, 0.6167], ["Y", 0.4914, 0.7301, 0.6463], ["O", 0.0744, 0.5727, 0.4017], ["O", 0.7733, 0.7253, 0.5167], ["O", 0.1803, 0.7716, 0.5517], ["O", 0.0459, 0.945, 0.48], ["Si", 0.6927, 0.9194, 0.7602], ["Si", 0.3534, 0.1803, 0.6335], ["Y", 0.2844, 0.4913, 0.275], ["O", 0.4167, 0.6698, 0.3396], ["Y", 0.3137, 0.525, 0.5273], ["Si", 0.9692, 0.6641, 0.8024], ["O", 0.0243, 0.9074, 0.7211], ["Y", 0.0532, 0.2103, 0.335], ["Y", 0.0743, 0.8734, 0.3129], ["Y", 0.2325, 0.7494, 0.2353], ["O", 0.4653, 0.2733, 0.9029], ["O", 0.6565, 0.4524, 0.328], ["O", 0.7391, 0.5227, 0.6506], ["O", 0.1082, 0.4442, 0.4997], ["Si", 0.1777, 0.965, 0.4445], ["O", 0.0972, 0.9694, 0.3931], ["Si", 0.5824, 0.4781, 0.666], ["O", 0.0266, 0.1363, 0.8481], ["O", 0.6455, 0.5527, 0.4349], ["Y", 0.0565, 0.5981, 0.4816], ["Y", 0.6246, 0.6117, 0.7883], ["Y", 0.9882, 0.9451, 0.8057], ["Si", 0.807, 0.9081, 0.3328], ["Si", 0.8821, 0.0906, 0.6639], ["O", 0.4353, 0.9548, 0.3689], ["O", 0.1164, 0.5277, 0.2351], ["O", 0.7497, 0.2056, 0.5201], ["O", 0.1256, 0.4414, 0.3358], ["O", 0.3024, 0.8788, 0.6966], ["O", 0.8689, 0.4267, 0.3384], ["O", 0.244, 0.1661, 0.5918], ["Y", 0.4555, 0.3346, 0.4607], ["O", 0.7622, 0.849, 0.7931], ["O", 0.8277, 0.2672, 0.7853], ["O", 0.5842, 0.5241, 0.8616], ["O", 0.3182, 0.6125, 0.6968], ["Si", 0.3331, 0.7925, 0.539], ["O", 0.6358, 0.3653, 0.5226], ["Y", 0.2802, 0.726, 0.3766], ["O", 0.9633, 0.5212, 0.8158], ["O", 0.437, 0.9309, 0.2678], ["O", 0.9991, 0.7798, 0.8428], ["O", 0.8459, 0.8871, 0.3916], ["O", 0.8627, 0.4164, 0.4659], ["O", 0.6668, 0.9047, 0.5325], ["Y", 0.9577, 0.2475, 0.4767], ["O", 0.5574, 0.1735, 0.3129], ["Si", 0.949, 0.4152, 0.7695], ["O", 0.1318, 0.141, 0.7616], ["Y", 0.54, 0.8093, 0.2799], ["Si", 0.6435, 0.6508, 0.4777], ["O", 0.0925, 0.7274, 0.7569], ["Y", 0.459, 0.0143, 0.4508], ["O", 0.7025, 0.7655, 0.307], ["O", 0.8366, 0.6387, 0.7687], ["O", 0.2996, 0.0504, 0.3105], ["O", 0.0328, 0.105, 0.6659], ["O", 0.5281, 0.9411, 0.646], ["O", 0.1902, 0.7618, 0.3144], ["O", 0.4122, 0.3664, 0.3857], ["Si", 0.0412, 0.7009, 0.5868], ["O", 0.613, 0.7612, 0.4495], ["Y", 0.6543, 0.0513, 0.5781], ["Si", 0.4495, 0.3818, 0.8675], ["Si", 0.1852, 0.2553, 0.5637], ["Y", 0.1939, 0.3258, 0.8068], ["O", 0.9268, 0.5922, 0.5484], ["O", 0.3303, 0.7633, 0.7791], ["O", 0.3198, 0.1003, 0.4569], ["Si", 0.7042, 0.1578, 0.8202], ["Si", 0.9742, 0.9895, 0.429], ["Y", 0.724, 0.1742, 0.3544], ["O", 0.6048, 0.2316, 0.4416], ["O", 0.3838, 0.6838, 0.2293], ["O", 0.9528, 0.9925, 0.305], ["O", 0.5529, 0.7804, 0.7363], ["O", 0.9054, 0.2391, 0.6546], ["Y", 0.715, 0.5473, 0.5668], ["Si", 0.8114, 0.521, 0.3105], ["Y", 0.4362, 0.1751, 0.7719], ["O", 0.3903, 0.5612, 0.7898], ["Y", 0.4213, 0.2904, 0.3109], ["O", 0.3854, 0.3152, 0.8119], ["O", 0.2797, 0.3183, 0.5125], ["O", 0.648, 0.0074, 0.7939], ["O", 0.884, 0.2226, 0.2917], ["O", 0.9009, 0.6763, 0.3244], ["O", 0.3645, 0.7049, 0.581], ["O", 0.0291, 0.156, 0.5468], ["Si", 0.4413, 0.0036, 0.6717], ["O", 0.1046, 0.8484, 0.2301], ["O", 0.4479, 0.949, 0.5336], ["O", 0.4811, 0.3327, 0.6371], ["O", 0.8575, 0.9884, 0.4745], ["O", 0.7177, 0.9843, 0.3315], ["O", 0.2219, 0.2744, 0.2888], ["Y", 0.905, 0.931, 0.5539], ["Si", 0.4243, 0.0217, 0.3133], ["O", 0.0841, 0.4016, 0.7591], ["O", 0.5844, 0.1902, 0.8267], ["Y", 0.9359, 0.6717, 0.6904], ["O", 0.5674, 0.5923, 0.6327], ["Y", 0.082, 0.4453, 0.6667], ["Si", 0.0017, 0.4391, 0.3668], ["O", 0.2105, 0.8432, 0.443], ["O", 0.5214, 0.5479, 0.5158], ["O", 0.7767, 0.1561, 0.8748], ["Si", 0.1138, 0.0662, 0.7071], ["O", 0.9288, 0.2891, 0.3944], ["O", 0.7955, 0.0099, 0.7153], ["O", 0.2048, 0.3867, 0.5973], ["O", 0.5247, 0.1209, 0.7114], ["O", 0.4043, 0.0725, 0.6227], ["O", 0.0425, 0.1509, 0.4194], ["O", 0.8277, 0.4979, 0.2485], ["O", 0.063, 0.6241, 0.6351], ["O", 0.2733, 0.1329, 0.6888], ["Si", 0.2543, 0.8423, 0.7568], ["O", 0.5538, 0.4679, 0.7257], ["Si", 0.6905, 0.9171, 0.4707], ["O", 0.9792, 0.7941, 0.6073], ["O", 0.3139, 0.7082, 0.486], ["H", 0.7807, 0.4042, 0.2389], ["H", 0.8486, 0.15, 0.2673], ["H", 0.0239, 0.4801, 0.2468], ["H", 0.0693, 0.8832, 0.2048], ["H", 0.3009, 0.4013, 0.9229], ["H", 0.7181, 0.1056, 0.9027], ["H", 0.519, 0.2397, 0.8858], ["H", 0.9584, 0.1394, 0.8692]]}, "structure_after_r2scan": {"lattice_angstrom": [[11.424, 0.0, 0.0], [-5.712, 9.894, 0.0], [0.0, 0.0, 26.13]], "sites_fractional": [["W", 0.2282, 0.6815, 0.0643], ["Se", 0.8938, 0.348, 0.0008], ["Se", 0.8942, 0.3489, 0.1292], ["W", 0.3942, 0.0165, 0.0648], ["Se", 0.0609, 0.6821, 0.0006], ["Se", 0.0604, 0.6803, 0.1274], ["W", 0.2271, 0.1823, 0.0655], ["Se", 0.895, 0.8495, 0.0011], ["Se", 0.8947, 0.8487, 0.1286], ["W", 0.3952, 0.5166, 0.0656], ["Se", 0.061, 0.1821, 0.0011], ["Se", 0.0607, 0.1828, 0.1295], ["W", 0.561, 0.8482, 0.0653], ["Se", 0.2281, 0.5147, 0.0009], ["Se", 0.2278, 0.5148, 0.1286], ["W", 0.5616, 0.3495, 0.0651], ["Se", 0.2282, 0.0171, 0.0007], ["Se", 0.2282, 0.0164, 0.1291], ["W", 0.7277, 0.6819, 0.0648], ["Se", 0.394, 0.3495, 0.0024], ["Se", 0.3947, 0.3493, 0.1296], ["W", 0.8949, 0.0161, 0.0652], ["Se", 0.5611, 0.6823, 0.0011], ["Se", 0.5621, 0.6825, 0.1295], ["W", 0.7276, 0.1823, 0.0652], ["Se", 0.3952, 0.8497, 0.001], ["Se", 0.3936, 0.8494, 0.1285], ["W", 0.8931, 0.514, 0.0644], ["Se", 0.5615, 0.183, 0.0012], ["Se", 0.561, 0.1826, 0.1292], ["W", 0.0624, 0.85, 0.0647], ["Se", 0.7269, 0.5151, 0.0005], ["Se", 0.7281, 0.516, 0.1289], ["W", 0.0605, 0.3485, 0.065], ["Se", 0.7274, 0.0153, 0.0015], ["Se", 0.7278, 0.0156, 0.1292], ["O", 0.2857, 0.9955, 0.782], ["Y", 0.5576, 0.5631, 0.3621], ["O", 0.4536, 0.4734, 0.2915], ["O", 0.9287, 0.4875, 0.7132], ["Si", 0.6979, 0.2901, 0.4823], ["O", 0.6222, 0.9756, 0.4426], ["Si", 0.3831, 0.6883, 0.7481], ["O", 0.3219, 0.4159, 0.8841], ["O", 0.7869, 0.9957, 0.6165], ["Y", 0.4971, 0.7404, 0.6424], ["O", 0.0467, 0.5585, 0.404], ["O", 0.7418, 0.6896, 0.5269], ["O", 0.1839, 0.7869, 0.5504], ["O", 0.0273, 0.9244, 0.4814], ["Si", 0.692, 0.9349, 0.7571], ["Si", 0.3569, 0.1958, 0.6285], ["Y", 0.2707, 0.4779, 0.2816], ["O", 0.3948, 0.6475, 0.3472], ["Y", 0.2841, 0.5175, 0.5261], ["Si", 0.9685, 0.683, 0.7992], ["O", 0.0259, 0.922, 0.7176], ["Y", 0.0306, 0.1879, 0.3347], ["Y", 0.0572, 0.8529, 0.3134], ["Y", 0.2174, 0.7304, 0.2349], ["O", 0.4775, 0.3006, 0.9003], ["O", 0.6398, 0.4353, 0.3348], ["O", 0.7366, 0.5282, 0.642], ["O", 0.0771, 0.4422, 0.5009], ["Si", 0.159, 0.9494, 0.4447], ["O", 0.0743, 0.9492, 0.3941], ["Si", 0.5894, 0.4758, 0.6697], ["O", 0.0263, 0.1523, 0.8439], ["O", 0.6127, 0.5194, 0.446], ["Y", 0.036, 0.6006, 0.4825], ["Y", 0.618, 0.6159, 0.7742], ["Y", 0.983, 0.9608, 0.801], ["Si", 0.7869, 0.8875, 0.3363], ["Si", 0.8812, 0.1036, 0.6608], ["O", 0.4235, 0.9319, 0.3655], ["O", 0.1054, 0.5064, 0.2364], ["O", 0.7602, 0.2034, 0.5117], ["O", 0.1047, 0.4199, 0.3425], ["O", 0.2988, 0.8934, 0.6923], ["O", 0.8513, 0.4083, 0.3393], ["O", 0.2559, 0.1803, 0.5826], ["Y", 0.4149, 0.3142, 0.4667], ["O", 0.7568, 0.8558, 0.7869], ["O", 0.8365, 0.2837, 0.7851], ["O", 0.5829, 0.536, 0.8483], ["O", 0.3183, 0.6323, 0.6913], ["Si", 0.3282, 0.7919, 0.5372], ["O", 0.5829, 0.2922, 0.5209], ["Y", 0.2562, 0.705, 0.3797], ["O", 0.9605, 0.5398, 0.8136], ["O", 0.4158, 0.9207, 0.2648], ["O", 0.9975, 0.7995, 0.8389], ["O", 0.8198, 0.8575, 0.3949], ["O", 0.8144, 0.4462, 0.4802], ["O", 0.6485, 0.884, 0.5381], ["Y", 0.9663, 0.2315, 0.4796], ["O", 0.5378, 0.158, 0.3135], ["Si", 0.9494, 0.434, 0.768], ["O", 0.1224, 0.1599, 0.7539], ["Y", 0.5158, 0.8008, 0.291], ["Si", 0.611, 0.6199, 0.4882], ["O", 0.0921, 0.745, 0.7542], ["Y", 0.4456, 0.0018, 0.4467], ["O", 0.6749, 0.7471, 0.3115], ["O", 0.8371, 0.6561, 0.7641], ["O", 0.2788, 0.0306, 0.315], ["O", 0.0274, 0.1069, 0.658], ["O", 0.5194, 0.9446, 0.6403], ["O", 0.1753, 0.7409, 0.3144], ["O", 0.3895, 0.3479, 0.3904], ["Si", 0.0545, 0.7229, 0.5894], ["O", 0.59, 0.7321, 0.4571], ["Y", 0.6454, 0.0535, 0.5727], ["Si", 0.4505, 0.3971, 0.8622], ["Si", 0.1664, 0.2476, 0.5633], ["Y", 0.1911, 0.3381, 0.8033], ["O", 0.939, 0.6022, 0.5557], ["O", 0.326, 0.7766, 0.7756], ["O", 0.3012, 0.085, 0.4564], ["Si", 0.7112, 0.1747, 0.8195], ["Si", 0.9494, 0.9627, 0.4308], ["Y", 0.7067, 0.165, 0.3559], ["O", 0.6127, 0.2118, 0.431], ["O", 0.3739, 0.6707, 0.2375], ["O", 0.9324, 0.9679, 0.3082], ["O", 0.5489, 0.8066, 0.7319], ["O", 0.9122, 0.2552, 0.6532], ["Y", 0.7222, 0.4959, 0.5558], ["Si", 0.7927, 0.5055, 0.3147], ["Y", 0.4547, 0.2015, 0.7672], ["O", 0.3927, 0.575, 0.7809], ["Y", 0.4018, 0.2729, 0.3154], ["O", 0.3713, 0.3139, 0.8107], ["O", 0.2236, 0.3038, 0.5045], ["O", 0.6557, 0.0248, 0.7936], ["O", 0.8694, 0.2106, 0.292], ["O", 0.8831, 0.6598, 0.3306], ["O", 0.3542, 0.7011, 0.5792], ["O", 0.0103, 0.1363, 0.5516], ["Si", 0.4407, 0.0134, 0.668], ["O", 0.0853, 0.8277, 0.2312], ["O", 0.4443, 0.9471, 0.5299], ["O", 0.4793, 0.3528, 0.632], ["O", 0.8361, 0.9618, 0.4779], ["O", 0.7096, 0.9758, 0.3367], ["O", 0.2036, 0.2562, 0.2922], ["Y", 0.8844, 0.9123, 0.5589], ["Si", 0.4058, 0.0058, 0.3125], ["O", 0.0887, 0.4277, 0.7571], ["O", 0.5924, 0.2088, 0.8248], ["Y", 0.9341, 0.6867, 0.6876], ["O", 0.5748, 0.6114, 0.6718], ["Y", 0.0839, 0.4642, 0.6672], ["Si", 0.9804, 0.4218, 0.3712], ["O", 0.1934, 0.8291, 0.4409], ["O", 0.482, 0.5183, 0.5238], ["O", 0.7817, 0.1747, 0.8747], ["Si", 0.1124, 0.0797, 0.7017], ["O", 0.903, 0.2794, 0.4034], ["O", 0.8007, 0.0287, 0.714], ["O", 0.1929, 0.3815, 0.5959], ["O", 0.5296, 0.1261, 0.7084], ["O", 0.4125, 0.0914, 0.6196], ["O", 0.0143, 0.1237, 0.4188], ["O", 0.8062, 0.4898, 0.2522], ["O", 0.0776, 0.6508, 0.6386], ["O", 0.2711, 0.148, 0.6823], ["Si", 0.2545, 0.861, 0.7531], ["O", 0.5699, 0.4236, 0.7282], ["Si", 0.6681, 0.8902, 0.4758], ["O", 0.9931, 0.8176, 0.6076], ["O", 0.3002, 0.7036, 0.4845], ["H", 0.7595, 0.3978, 0.2404], ["H", 0.8318, 0.1408, 0.2663], ["H", 0.0124, 0.4561, 0.2476], ["H", 0.0264, 0.8324, 0.2062], ["H", 0.3357, 0.4815, 0.91], ["H", 0.7226, 0.1289, 0.903], ["H", 0.5307, 0.2652, 0.8842], ["H", 0.9634, 0.1555, 0.8678]]}, "definitions": "The barrier for holes is the channel's valence edge less the insulator's, and that for electrons is the insulator's conduction edge less the channel's. By our own rule, the glass's valence edge passes over one filled level for every 20 anions, which in oxides usually puts it 0.2 to 0.7 eV under the highest, and with nitrogen can put it further. Its conduction edge passes over up to as many empty levels that are spread over fewer than ten atoms.", "run_times": ["r²SCAN and HSE06 on the channel in our DFT code, 2 runs (3 to 12 atoms): 24 to 45 s each on 16 vCPUs (AMD EPYC, Intel Xeon).", "melt, quench and vibrations of the glass with PET-MAD, 6 runs (110 atoms): 1,613 to 2,934 s each on 4 vCPUs (AMD EPYC).", "r²SCAN relaxation of the glass in our DFT code, 6 runs (110 atoms): 93 to 789 s each on 16 vCPUs (AMD EPYC, Intel Xeon).", "levels of the glass in our DFT code, once with HSE06 and twice with dielectric-dependent PBE0, 6 runs (110 atoms): 239 to 396 s each on 16 vCPUs (AMD EPYC, Intel Xeon).", "melt and quench of the film with PET-MAD, 16 runs (144 atoms): 1,553 to 2,821 s each on 4 vCPUs (AMD EPYC).", "relaxation of the sheet on the film with PET-MAD and D3, 16 runs (180 atoms): 412 to 850 s each on 4 vCPUs (AMD EPYC).", "r²SCAN+rVV10 relaxation of the stack in our DFT code, 16 runs (180 atoms): 55 to 160 s each on 16 vCPUs (AMD EPYC, Intel Xeon)."]}